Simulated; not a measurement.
{"molecule": "TaI5", "what": "The cross section and rate for the ionisation of tantalum pentaiodide by electrons, with its polarisability, in the gas", "formula": "I5Ta", "about": "Each species is calculated as one molecule in vacuum, in its lowest form found. Molecules are chosen to fill series, and some have never been made.", "series": ["The ions of MI5, in the gas", "The ions of TaX5, in the gas", "The ions of TaCl₅₋ₙIₙ, in the gas", "The ions of TaIₙ, in the gas"], "method": {"structure": "The lowest form found of the neutral, a singlet, from starts that the learned potential OrbMol-v2 proposed. It was relaxed in ωB97X-D3(BJ), in PySCF.", "cross_section": "The binary-encounter-Bethe (BEB) model of Kim and Rudd (Phys. Rev. A 50, 3954), a formula with no fitted constant, on the binding and kinetic energies of Hartree–Fock orbitals from PySCF 2.15.1. Those are in def2-TZVP. The level with the largest share (73%) of the orbital that ωB97X-D3(BJ)'s ion lacks is moved to ωB97M-V's vertical ionisation energy, as is any that lies above that, and the others keep Hartree–Fock's energies, which are often too deep. The rates depend strongly on those levels, so they're rougher than the peak. It's the total over all the ions that a collision gives, but leaves out excitation followed by autoionisation. Orbitals of like energies are listed together. Atoms beyond Ne have that basis uncontracted, and SBKJC core potentials, after Huo and Kim (Chem. Phys. Lett. 319, 576). Ionisation from those cores is left out.", "on_G₀W₀'s_levels": "The same sum, on ωB97X-D3(BJ)'s orbitals in that basis, with their binding energies from PySCF's G₀W₀ (density-fitted, by analytic continuation), and with no level moved. Each estimates a band of the photoelectron spectrum, without spin–orbit coupling, though beyond about 20 eV a real band often breaks up into satellites. Levels that DFT puts deeper than 40 eV only keep DFT's energies, and are marked so. A level's make-up is Löwdin's, in the free atoms' orbitals.", "dipole_and_polarisability": "ωB97M-V without its VV10 term, in PySCF, with all electrons in x2c-TZVPPall and diffuse functions. The polarisability is the electronic part alone, from the dipole in small static fields."}, "checks_against_measurements": ["On 1 measured peak cross section of a transition metal's compound, BEB on Hartree–Fock's levels is off by 0.30 Å² (2.0%), but that is too few to judge. BEB on G₀W₀'s levels is off by 9.7%.", "The rates, and the cross sections away from the peak, aren't checked.", "On 23 measured first photoelectron bands of transition metals' compounds (mostly closed shells), G₀W₀ is off by a mean of 0.25 eV (2.6%) and at most 0.7 eV, which passes the limit of 5% that was set beforehand. Their deeper levels aren't checked.", "On 16 measured polarisabilities (of hydrides, halides, three metallocenes and OsO4), ωB97M-V is off by a mean of 0.31 Å³ (3.6%), which passes the limit of 6% that was set beforehand, as do its trends. It had no case like this one, so this counts as unchecked."], "vertical_ionisation_energy_eV": {"ωB97M-V": 8.75, "PBE0-D3(BJ)": 8.38, "r²SCAN-D4": 8.18, "B2GP-PLYP-D3(BJ)": 8.51, "CCSD(T)": 8.56}, "Hartree–Fock_orbitals_[binding_eV,kinetic_eV,electrons]": [[9.5, 15.1, 4, "moved to the ionisation energy"], [10.0, 14.7, 6], [10.5, 13.6, 2], [11.8, 12.5, 4], [12.2, 14.2, 2], [12.7, 12.9, 4], [12.8, 19.0, 4], [13.1, 21.4, 2], [14.2, 14.3, 2], [24.3, 11.4, 4], [24.8, 11.4, 4], [25.6, 9.6, 2], [53.2, 46.9, 6], [92.3, 36.2, 2]], "BEB_cross_section_Å²": {"10 eV": 0.718, "12 eV": 3.3, "15 eV": 8.98, "20 eV": 16.9, "30 eV": 25.2, "50 eV": 29.6, "70 eV": 29.1, "100 eV": 26.6, "200 eV": 19.4, "500 eV": 10.6, "1000 eV": 6.28}, "its_peak": {"eV": 55, "Å²": 29.7}, "BEB_rate_coefficient_for_Maxwellian_electrons_m³_per_s": {"kT = 2 eV": {"value": 1.7e-15, "with_the_methods'_highest_and_lowest_ionisation_energies": [1.7e-15, 2.1e-15]}, "kT = 3 eV": {"value": 1.2e-14, "with_the_methods'_highest_and_lowest_ionisation_energies": [1.2e-14, 1.3e-14]}, "kT = 5 eV": {"value": 6.3e-14, "with_the_methods'_highest_and_lowest_ionisation_energies": [6.3e-14, 6.8e-14]}, "kT = 10 eV": {"value": 2.7e-13, "with_the_methods'_highest_and_lowest_ionisation_energies": [2.7e-13, 2.8e-13]}}, "on_G₀W₀'s_levels": {"G₀W₀_levels_[binding_eV,kinetic_eV,electrons,make-up]": [[8.9, 15.3, 4, "99% I 5p"], [9.4, 14.9, 6, "99% I 5p"], [9.9, 13.8, 2, "100% I 5p"], [11.0, 12.7, 4, "92% I 5p"], [11.2, 14.2, 2, "96% I 5p"], [11.7, 13.9, 4, "73% I 5p, 26% Ta 5d"], [11.7, 19.6, 4, "69% I 5p, 27% Ta 5d"], [11.8, 21.9, 2, "57% I 5p, 36% Ta 5d"], [13.0, 14.5, 2, "72% I 5p"], [20.9, 11.5, 8, "92% I 5s"], [21.7, 9.7, 2, "78% I 5s"], [47.9, 46.7, 6, "99% Ta 5p", "DFT's"], [82.5, 36.6, 2, "98% Ta 5s", "DFT's"]], "BEB_cross_section_Å²": {"10 eV": 1.04, "12 eV": 4.52, "15 eV": 11.5, "20 eV": 20.0, "30 eV": 29.2, "50 eV": 33.5, "70 eV": 32.7, "100 eV": 29.7, "200 eV": 21.4, "500 eV": 11.7, "1000 eV": 6.87}, "its_peak": {"eV": 52, "Å²": 33.6}, "BEB_rate_coefficient_for_Maxwellian_electrons_m³_per_s": {"kT = 2 eV": 2.2e-15, "kT = 3 eV": 1.5e-14, "kT = 5 eV": 7.7e-14, "kT = 10 eV": 3.2e-13}, "agreement": "Its first level, at 8.90 eV, is 2% below ωB97M-V's vertical ionisation energy without its spin–orbit shift. Its peak is 13% above that on Hartree–Fock's levels, and its rate at kT = 3 eV is 26% above theirs."}, "in_ωB97M-V": {"dipole_moment_D": 0.02, "mean_polarisability_Å³": 34.1}, "atoms_in_ωB97X-D3(BJ)_Å": "Ta 0.000 0.000 0.000; I 1.665 2.058 -0.084; I 1.489 -1.131 1.816; I -1.660 -2.062 0.090; I 0.436 -0.467 -2.527; I -1.939 1.588 0.715", "notes_on_the_results": {"doubts": ["The spin–orbit shift, which is only rough for a transition metal's ions, is 0.30 eV for the vertical ionisation energy."]}, "run_times": ["ωB97X-D3(BJ) relaxations of a neutral species, with its vibrations, and its single points in four functionals and with spin–orbit coupling, and its ions at that structure, its Hartree–Fock orbitals and its dipole in small fields, in PySCF (6 atoms): 2,582 s on 16 vCPUs (AMD EPYC).", "ωB97X-D3(BJ) single points of a neutral and its cation, with the neutral's Hartree–Fock orbitals and G0W0 levels, in PySCF (6 atoms): 172 s on 16 vCPUs (AMD EPYC)."]}